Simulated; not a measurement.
{"material": "amorphous SiO₂/largely crystalline HfO₂ with an oxide layer of 75% Ga and 25% Ge", "family": "dipole layers between amorphous silica and largely crystalline hafnia", "design": {"dopant": "Ge", "codopant": "Ga", "share": 75}, "added_cations_1e14_per_cm2": {"Ga": 5.44, "Ge": 1.81}, "method": "Learned potentials made this structure. NEP89 quenched the two films, and PET-MAD relaxed them, and then, with every mass set to 25 u, melted the middle of the stack at 5000 K, held it at 3200 K for 4.5 ps, cooled it to 1400 K in 9 ps and then to 100 K, and relaxed it. r²SCAN at 500 eV (PAW, Γ point, dipole correction) then relaxed it for up to 12 steps, towards 0.12 eV/Å. Atoms tagged 0 stayed where the potentials put them, and those tagged 2 moved as one body. The undoped stacks' and crystalline oxides' values were calculated beforehand in the DFT code, with the same PAW files. A threshold shift is the vacuum step of a blank, which is the same stack with a layer of HfO₂, less this stack's.", "check_against_measurements": "This method missed its check: for six elements, differences between mean shifts were 0.32 V off, where 0.25 was allowed and predicting no change gives 0.44. That supports a large change's direction, and not its size. The other quantities are unchecked. No measured shift was compared for Ga. No measured shift was compared for Ge.", "limits": "There is no silicon channel, gate metal or fixed charge, and the layer was put at the interface by hand. The potentials have no explicit long-range electrostatics. PET-MAD's energies favour large dipoles more than r²SCAN's do, so it probably exaggerates differences between layers. The slab's free faces can set its gap. The melt's height is fixed by an assumed volume for each oxide, which the added thickness mostly repeats.", "note": "This is one small glass. Its step scatters from glass to glass by 0.6 to 1.2 V, depending on the layer, so only the mean of many is a prediction. A state's shares are as the DFT code divides it among the atoms, and another division would give other shares.", "zero_of_the_shifts": "The blank only adds HfO₂ to HfO₂, which should shift nothing, yet its vacuum step lies 0.26 ± 0.05 V from that of the stack with no layer, for an unknown cause. So the zero of these shifts is unsure by about that much, and those from the blank were mostly more negative than the measured ones.", "threshold_shift_of_all_cells_V": {"mean": 0.175, "standard_error": 0.072, "cells": 128, "mean_from_the_stack_with_no_layer": 0.44}, "r2SCAN": {"vacuum_step_hafnia_less_silica_eV": -1.469, "slab_gap_eV": 4.018, "highest_filled_state_shares": {"Si": 0.0, "O": 0.95, "Hf": 0.05, "Ge": 0.0, "Ga": 0.0}, "lowest_empty_state_shares": {"Si": 0.02, "O": 0.59, "Hf": 0.17, "Ge": 0.07, "Ga": 0.15}, "threshold_shift_V": 0.618, "largest_force_left_eV_per_angstrom": 0.118, "dopants": {"Ga": {"effective_coordination_number": 4.2, "oxygen_bond_angstrom": 1.873, "share_of_its_oxygens_on_Si": 0.26, "share_of_its_oxygens_on_Hf": 0.7}, "Ge": {"effective_coordination_number": 3.9, "oxygen_bond_angstrom": 1.749, "share_of_its_oxygens_on_Si": 0.12, "share_of_its_oxygens_on_Hf": 0.75}}, "Si_O_Si_bridges": 44, "oxygens_on_one_Si": 8, "O_O_bonds": 0}, "structure_from_the_learned_potentials": {"cell_angstrom": [10.5, 10.5, 29.0], "elements": "Si O Si O O O O O O Si O O O O Si Si O Si O Si O O O O Si O Si Si O O Si O O Si Si Si O O O Si O Si O O O Si Si Si Si O O O O O O O O O O O Si Si O O Si O O Si O O O O O O O Hf Hf O O Hf O O O Hf O O Hf O Hf O O Hf O Hf O O Hf Hf O O Hf O O Hf O O O O Hf Hf Hf O O O O O Hf O Hf O O O O O O O O Hf Hf O O O Hf Hf Hf O O O O O O Hf Hf O Ge Ga O O O O O Ge O Ga Ga O Ga O Ga O O O O O Ga", "tags": "000101000011010100011110011110011111011001010010000110010001110111100011112121111121212121212111112212112121222211122122222112111221221212221222111111111111111111111", "positions_angstrom": [[9.522, 5.212, 6.57], [1.116, 10.161, 7.78], [8.882, 2.516, 6.563], [10.422, 9.566, 19.186], [2.77, 6.05, 5.737], [8.257, 2.984, 12.595], [8.828, 3.955, 5.786], [6.67, 3.954, 9.136], [2.35, 8.626, 5.855], [1.227, 9.735, 6.191], [2.669, 7.299, 12.511], [9.41, 5.411, 12.649], [7.623, 1.512, 6.296], [4.546, 8.259, 10.253], [9.323, 7.994, 6.51], [3.367, 4.425, 9.312], [2.025, 3.406, 5.475], [4.542, 7.228, 9.02], [2.175, 1.933, 7.526], [2.95, 0.326, 11.196], [9.169, 7.019, 10.599], [0.779, 1.81, 9.71], [2.492, 1.815, 11.674], [5.944, 7.46, 8.202], [6.15, 8.318, 6.822], [4.488, 10.482, 11.574], [0.318, 7.089, 16.45], [10.091, 7.976, 9.63], [2.856, 0.279, 9.574], [8.635, 5.38, 7.937], [1.447, 2.0, 6.068], [8.364, 1.107, 10.766], [6.123, 2.341, 11.079], [9.317, 6.999, 12.241], [9.349, 3.986, 11.887], [1.418, 2.771, 10.892], [1.71, 0.561, 5.348], [4.235, 3.094, 9.539], [6.838, 9.504, 10.526], [3.375, 7.465, 6.306], [9.518, 6.581, 5.727], [7.396, 1.773, 11.893], [7.717, 8.217, 6.402], [4.238, 5.756, 9.658], [3.365, 7.484, 7.931], [2.111, 4.739, 6.451], [1.528, 8.156, 11.76], [8.258, 4.146, 8.913], [6.875, 0.624, 7.462], [3.033, 4.495, 7.747], [9.944, 7.774, 8.016], [6.88, 0.681, 12.926], [0.286, 3.248, 11.932], [5.924, 9.937, 6.914], [8.842, 2.826, 8.161], [9.572, 9.449, 10.07], [4.935, 7.755, 5.85], [0.576, 4.932, 6.95], [10.242, 9.147, 5.821], [1.13, 7.822, 10.189], [8.182, 10.239, 9.93], [5.769, 2.69, 9.551], [5.98, 1.523, 8.454], [0.193, 7.797, 12.622], [5.416, 9.189, 11.249], [8.956, 4.241, 10.348], [1.071, 8.014, 17.597], [1.67, 0.915, 8.678], [10.326, 1.927, 6.191], [8.086, 10.448, 8.307], [2.068, 4.132, 10.25], [1.95, 9.724, 11.847], [6.566, 7.472, 15.312], [8.188, 7.747, 13.087], [1.492, 4.623, 23.648], [7.905, 10.037, 18.404], [8.497, 6.068, 22.118], [3.488, 2.051, 14.749], [3.379, 6.032, 17.736], [10.188, 7.557, 19.331], [0.168, 1.523, 15.118], [1.459, 1.149, 20.133], [6.74, 2.232, 21.642], [10.15, 1.879, 19.371], [1.485, 2.179, 23.585], [8.482, 3.272, 19.702], [3.24, 3.475, 23.224], [1.545, 6.444, 19.752], [6.742, 3.482, 23.228], [9.125, 1.122, 17.632], [4.995, 9.873, 23.644], [1.701, 4.752, 18.0], [10.238, 7.475, 21.627], [3.369, 7.388, 19.315], [8.069, 10.157, 15.247], [8.464, 8.116, 18.286], [4.466, 9.924, 17.238], [3.217, 1.852, 19.426], [6.745, 10.202, 21.831], [8.497, 9.88, 23.642], [1.942, 1.434, 15.931], [3.245, 4.946, 21.832], [6.515, 9.191, 19.531], [6.813, 7.298, 19.447], [10.241, 10.201, 21.821], [5.092, 1.332, 19.99], [3.239, 2.225, 21.637], [4.972, 7.974, 17.742], [4.995, 0.816, 22.122], [10.244, 8.729, 23.21], [1.492, 0.813, 22.11], [10.233, 2.229, 21.631], [2.864, 3.71, 19.154], [8.75, 3.643, 16.451], [8.575, 6.229, 19.934], [8.493, 2.187, 23.594], [4.995, 6.064, 22.121], [2.556, 10.049, 16.351], [3.246, 8.727, 23.215], [6.755, 7.48, 21.636], [3.248, 7.473, 21.632], [3.246, 10.198, 21.824], [4.989, 4.625, 23.652], [0.102, 3.679, 18.599], [3.13, 9.438, 18.87], [1.494, 7.432, 23.58], [6.31, 0.178, 17.378], [8.851, 1.788, 15.818], [8.497, 4.528, 18.171], [8.504, 7.436, 23.593], [6.744, 4.953, 21.839], [4.087, 7.069, 14.994], [8.492, 0.82, 22.116], [1.494, 6.059, 22.114], [5.201, 6.233, 16.705], [4.987, 2.182, 23.598], [8.294, 0.822, 19.972], [5.0, 7.433, 23.591], [8.494, 4.63, 23.649], [10.243, 4.946, 21.828], [4.995, 6.466, 19.993], [6.75, 8.73, 23.22], [10.24, 3.476, 23.22], [1.495, 9.873, 23.635], [5.27, 8.173, 14.314], [5.569, 2.54, 16.847], [4.043, 1.547, 17.44], [9.698, 7.85, 15.673], [4.853, 4.225, 16.043], [3.045, 4.741, 13.748], [1.383, 6.319, 15.532], [3.41, 3.745, 15.07], [6.52, 3.216, 18.225], [8.251, 8.357, 14.788], [6.466, 0.423, 14.646], [5.582, 8.357, 12.648], [2.499, 6.441, 14.08], [2.109, 3.612, 16.344], [6.827, 2.244, 19.772], [6.838, 5.867, 17.799], [5.049, 9.775, 15.083], [10.243, 6.005, 17.621], [6.696, 2.042, 15.457], [1.296, 1.264, 17.853], [1.419, 9.849, 18.054]]}, "structure_after_r2SCAN": {"cell_angstrom": [10.5, 10.5, 29.0], "elements": "Si O Si O O O O O O Si O O O O Si Si O Si O Si O O O O Si O Si Si O O Si O O Si Si Si O O O Si O Si O O O Si Si Si Si O O O O O O O O O O O Si Si O O Si O O Si O O O O O O O Hf Hf O O Hf O O O Hf O O Hf O Hf O O Hf O Hf O O Hf Hf O O Hf O O Hf O O O O Hf Hf Hf O O O O O Hf O Hf O O O O O O O O Hf Hf O O O Hf Hf Hf O O O O O O Hf Hf O Ge Ga O O O O O Ge O Ga Ga O Ga O Ga O O O O O Ga", "tags": "000101000011010100011110011110011111011001010010000110010001110111100011112121111121212121212111112212112121222211122122222112111221221212221222111111111111111111111", "positions_angstrom": [[9.522, 5.212, 6.57], [1.116, 10.161, 7.78], [8.882, 2.516, 6.563], [10.794, 9.562, 18.899], [2.77, 6.05, 5.737], [8.327, 2.924, 12.62], [8.828, 3.955, 5.786], [6.67, 3.954, 9.136], [2.35, 8.626, 5.855], [1.227, 9.735, 6.191], [2.834, 7.282, 12.356], [9.403, 5.389, 12.635], [7.623, 1.512, 6.296], [4.523, 8.32, 10.189], [9.323, 7.994, 6.51], [3.385, 4.424, 9.309], [2.025, 3.406, 5.475], [4.542, 7.228, 9.02], [2.175, 1.933, 7.526], [2.986, 0.326, 11.188], [9.311, 6.937, 10.523], [0.785, 1.805, 9.716], [2.516, 1.811, 11.67], [5.944, 7.46, 8.202], [6.15, 8.318, 6.822], [4.527, 10.485, 11.563], [0.651, 7.0, 16.191], [10.166, 7.98, 9.602], [2.869, 0.292, 9.568], [8.635, 5.38, 7.937], [1.447, 2.0, 6.068], [8.429, 1.111, 10.73], [6.182, 2.315, 11.085], [9.432, 6.953, 12.154], [9.37, 3.958, 11.882], [1.443, 2.765, 10.886], [1.71, 0.561, 5.348], [4.258, 3.1, 9.558], [6.853, 9.536, 10.447], [3.375, 7.465, 6.306], [9.518, 6.581, 5.727], [7.461, 1.728, 11.883], [7.717, 8.217, 6.402], [4.246, 5.762, 9.665], [3.365, 7.484, 7.931], [2.111, 4.739, 6.451], [1.643, 8.135, 11.687], [8.258, 4.146, 8.913], [6.875, 0.624, 7.462], [3.033, 4.495, 7.747], [9.944, 7.774, 8.016], [7.009, 0.584, 12.886], [0.323, 3.256, 11.932], [5.924, 9.937, 6.914], [8.842, 2.826, 8.161], [9.595, 9.42, 10.084], [4.935, 7.755, 5.85], [0.576, 4.932, 6.95], [10.242, 9.147, 5.821], [1.223, 7.878, 10.111], [8.226, 10.238, 9.912], [5.79, 2.681, 9.566], [5.98, 1.523, 8.454], [0.343, 7.673, 12.542], [5.448, 9.208, 11.171], [8.947, 4.199, 10.355], [1.364, 8.015, 17.27], [1.67, 0.915, 8.678], [10.326, 1.927, 6.191], [8.086, 10.448, 8.307], [2.08, 4.127, 10.239], [2.001, 9.716, 11.855], [6.876, 7.424, 15.13], [8.33, 7.828, 12.907], [1.934, 4.604, 23.373], [8.358, 10.014, 18.076], [8.94, 6.049, 21.843], [3.929, 1.988, 14.486], [3.779, 6.011, 17.502], [10.598, 7.544, 19.057], [0.572, 1.474, 14.853], [1.9, 1.131, 19.851], [7.183, 2.213, 21.367], [10.583, 1.853, 19.075], [1.928, 2.16, 23.31], [8.928, 3.237, 19.436], [3.683, 3.456, 22.949], [1.952, 6.451, 19.484], [7.184, 3.463, 22.953], [9.514, 1.158, 17.341], [5.438, 9.854, 23.369], [2.102, 4.729, 17.67], [10.681, 7.456, 21.352], [3.795, 7.344, 19.084], [8.474, 10.099, 15.15], [8.882, 8.084, 17.974], [4.851, 9.881, 17.054], [3.643, 1.865, 19.174], [7.188, 10.183, 21.556], [8.94, 9.861, 23.367], [2.348, 1.375, 15.644], [3.688, 4.927, 21.557], [6.978, 9.194, 19.236], [7.227, 7.293, 19.16], [10.684, 10.182, 21.546], [5.528, 1.307, 19.712], [3.682, 2.206, 21.362], [5.394, 7.931, 17.56], [5.438, 0.797, 21.847], [10.687, 8.71, 22.935], [1.935, 0.794, 21.835], [10.676, 2.21, 21.356], [3.274, 3.703, 18.84], [9.229, 3.695, 16.183], [8.999, 6.216, 19.657], [8.936, 2.168, 23.319], [5.438, 6.045, 21.846], [2.965, 10.001, 16.113], [3.689, 8.708, 22.94], [7.198, 7.461, 21.361], [3.691, 7.454, 21.357], [3.689, 10.179, 21.549], [5.432, 4.606, 23.377], [0.542, 3.649, 18.329], [3.486, 9.369, 18.632], [1.937, 7.413, 23.305], [6.703, 0.134, 17.078], [9.264, 1.864, 15.544], [8.914, 4.522, 17.934], [8.947, 7.417, 23.318], [7.186, 4.934, 21.564], [4.398, 7.008, 14.819], [8.935, 0.801, 21.841], [1.936, 6.04, 21.839], [5.587, 6.188, 16.483], [5.43, 2.163, 23.323], [8.72, 0.788, 19.682], [5.442, 7.414, 23.316], [8.937, 4.611, 23.374], [10.686, 4.927, 21.553], [5.434, 6.423, 19.741], [7.192, 8.711, 22.945], [10.683, 3.457, 22.945], [1.938, 9.854, 23.36], [5.564, 8.129, 14.153], [5.962, 2.537, 16.639], [4.445, 1.517, 17.201], [10.02, 7.614, 15.313], [5.243, 4.188, 15.812], [3.447, 4.696, 13.497], [1.76, 6.166, 15.375], [3.834, 3.681, 14.8], [6.946, 3.206, 17.991], [8.552, 8.324, 14.632], [6.831, 0.357, 14.659], [5.692, 8.266, 12.473], [2.838, 6.361, 13.887], [2.522, 3.537, 16.065], [7.276, 2.202, 19.502], [7.238, 5.833, 17.549], [5.38, 9.704, 14.955], [10.621, 5.968, 17.409], [7.119, 2.051, 15.283], [1.677, 1.224, 17.557], [1.805, 9.819, 17.772]]}, "run_times": ["melt and quench of 2 cells with the learned potential PET-MAD, 64 runs (165 atoms): 2,608 to 5,691 s each on 4 vCPUs (AMD EPYC, Intel Xeon).", "r²SCAN relaxation, 128 runs (165 atoms): 103 to 816 s each on 16 vCPUs (AMD EPYC, Intel Xeon).", "HSE06 single point, 4 runs (165 atoms): 396 to 759 s each on 16 vCPUs (AMD EPYC)."]}